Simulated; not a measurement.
{"formula": "LiWBr6", "space_group": "C2/m", "property": "refractive index and optical absorption", "method": {"name": "r²SCAN+U+rVV10 by independent particles, moved to HSE06's gap, without excitons, local fields, phonons or spin–orbit coupling", "program": "dft", "known_error": "We have no test on magnets, and in our tests on 54 other crystals with direct gaps over 1.2 eV, it missed the refractive index measured below the gap by 3% on average."}, "notes": ["In a magnet one shift for all transitions is crude, and those within an ion's own shell, which colour many such crystals, are missing. Local fields would lower the index and the absorption most for light polarised perpendicular to its layers. In our tests on four layered semiconductors, that index less the one within the layers was 0.2 to 0.6 too high, so a large birefringence may be half the real one, and a small one many times too small or of the wrong sign. If p, d or f levels of W form a band edge, spin–orbit coupling mixes them, which can brighten a weak or forbidden transition, though not one that parity forbids, and can shrink the spread between polarisations.", "Spin–orbit coupling, which is left out, may change the gap and this spectrum.", "The onsets share the error of HSE06's gap. In our one test on a magnet of a 4d or 5d metal HSE06's gap was about 2 eV wider than the measured one, and in 44 magnetic insulators of 3d metals it missed by 0.7 eV on average.", "The remaining notes are on the crystal's structure and ground state.", "The magnetic orders were compared without spin–orbit coupling, which is strong on W, and can change which is lowest.", "r²SCAN+U+rVV10 can choose the wrong magnetic order, or give one to a crystal that really has none."], "caution": "The crystal's structure or ground state is in some doubt; see the notes after the results.", "structure": {"cell": {"a": 6.624, "b": 11.197, "c": 6.55, "beta": 111.72}, "sites": [["Li", "2a", 0, 0, 0], ["W", "2d", 0, 0.5, 0.5], ["Br", "4i", 0.2728, 0, 0.7225], ["Br", "8j", 0.2397, 0.3412, 0.7463]], "relaxed_in": "r²SCAN+U+rVV10 (U = 3 eV on W)", "starting_structure": "a calculated one from the Alexandria database"}, "values": {"refractive_index_at_long_wavelengths": 2.44, "electronic_permittivity": 5.93, "refractive_index_at_589_nm": 2.56, "refractive_index_at_589_nm_by_polarisation": {"at 50° from c": 2.5, "at 28° from a": 2.61, "along b": 2.59}, "birefringence_at_long_wavelengths": 0.275, "birefringence_at_589_nm": 0.105, "abbe_number": null, "onset_of_direct_absorption_at_1_per_μm_eV": 1.4, "onset_above_band_gap_eV": 0.06, "onset_of_direct_absorption_at_10_per_μm_eV": 1.62, "direct_absorption_at_589_nm_per_μm": 13, "efficiency_of_an_ideal_solar_cell_0.5_μm_thick_by_direct_absorption_percent": 31.3}, "ground_state": {"method": "r²SCAN+U+rVV10", "program": "dft", "energy_above_hull_meV_per_atom": 23, "magnetic_order": "antiferromagnetic"}, "notes_on_the_results": {"notes": ["Every transition is moved up by 0.09 eV, which makes the least direct gap 1.39 eV, as in HSE06. The band gap in HSE06 is 1.34 eV, and without phonons nothing is absorbed between the two.", "The transition across r²SCAN+U+rVV10's least direct gap is weak: its Kane energy 2|p|²/m is 0.06 eV, as a mean over polarisations. No transition at that point up to 3.0 eV higher has a mean Kane energy of 1 eV.", "Some polarisation reaches 1 per μm at 1.39 eV, and at 1.57 eV all of them do, a spread of 0.17 eV. The first polarisation lies along b and the last nearly perpendicular to the ab plane, 90° apart.", "Up to 8 eV, the mean ε₂, smoothed by 0.1 eV, has peaks of 5.5 at 2.5 eV, 3.4 at 4.9 eV and 4.3 at 6.9 eV.", "Light of 589 nm lies above the direct gap, so the index there is the real part of a complex one, which we haven't tested and which can change fast with the wavelength. The mean index doesn't rise from 656 nm to 486, where it is 2.56 and 2.17, so it has no Abbe number.", "Sunlight (AM1.5G) offers 34.9 mA/cm² above the band gap of 1.34 eV, of which a film 500 nm thick on a mirror, with no reflection at its front, absorbs 32.6 by direct transitions. With only the radiative loss of a perfect absorber with that gap, a film's efficiency would be 31.3%.", "The remaining notes are on the crystal's structure and ground state.", "The gap in r²SCAN+U+rVV10 may be too narrow, but a U on Mo or W can also open a gap in a crystal that is really a metal."]}, "run_times": {"this_property": ["HSE06 single point with band energies (16 atoms, 24 k-points, bands at 6 k-points, spin-polarised): 84 s on 16 vCPUs (Intel Xeon).", "HSE06 single point with band energies (16 atoms, 24 k-points, bands at 6 k-points, spin-polarised): 50 s on 32 vCPUs (Intel Xeon).", "PBEsol+U single point, 2 runs (16 atoms, 9 k-points, spin-polarised): 6 to 10 s each on 4 vCPUs (Intel Xeon).", "PBEsol+U search for the lowest filling of the orbitals (16 atoms, 9 k-points, spin-polarised, light settings): 62 s on 4 vCPUs (Intel Xeon).", "r²SCAN+U+rVV10 single point with independent-particle optics (16 atoms, 96 k-points, 150 bands, k·p interpolation between the k-points, spin-polarised): 78 s on 16 vCPUs (Intel Xeon).", "r²SCAN+U+rVV10 single point with independent-particle optics (16 atoms, 96 k-points, 1 k-point for the optics, 35 empty bands, spin-polarised): 54 s on 16 vCPUs (Intel Xeon).", "Together these used 89 vCPU-minutes."]}}